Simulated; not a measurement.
{"formula": "Sr2Pt2Au", "space_group": "C2/c", "property": "plasma frequency and Fermi velocity", "method": {"name": "r²SCAN", "program": "The DFT code and BoltzTraP2 26.3.1", "known_error": "In our tests on 28 metals, its plasma frequencies missed the measured ones by 13% in the median and were mostly too high, most of all in the magnets Fe and FeSn, at 1.7 and 2.6 times the measured."}, "notes": ["BoltzTraP2 interpolated the bands from 690 irreducible k-points. The sums over the Fermi surface are at 300 K, without spin–orbit coupling. The plasma frequency is Drude's, unscreened. All electrons are taken to have one mean free path λ, which isn't calculated. Correlations that make electrons heavier are left out."], "values": {"plasma_frequency_eV": 3.11, "rms_fermi_velocity_1e5_m_per_s": 5.78, "resistivity_times_mean_free_path_1e-16_ohm_m2": 31.0, "lowest_plasma_frequency_eV": 2.59, "highest_plasma_frequency_eV": 3.71, "resistivity_times_mean_free_path_along_best_axis_1e-16_ohm_m2": 23.8, "resistivity_times_mean_free_path_along_worst_axis_1e-16_ohm_m2": 41.1}, "structure": {"cell": {"a": 9.901, "b": 5.772, "c": 8.568, "beta": 104.47}, "sites": [["Sr", "8f", 0.1502, 0.1419, 0.152], ["Pt", "8f", 0.1334, 0.3632, 0.5051], ["Au", "4e", 0, 0.658, 0.25]], "relaxed_in": "r²SCAN", "starting_structure": "a calculated one from the Alexandria database"}, "ground_state": {"method": "r²SCAN", "program": "dft", "energy_above_hull_meV_per_atom": 36, "magnetic_order": "none"}, "notes_on_the_results": {"notes": ["The plasma frequency is 3.71 eV at 14° from a, 2.93 along b and 2.59 at 14° from the normal to the ab plane, with a root mean square of 3.11. On their own k-mesh, these sums have 0.26 states per eV and atom at the Fermi level.", "The resistivity times λ is 23.8 × 10⁻¹⁶ Ω m² at 20° from a, 32.8 along b and 41.1 at 20° from the normal to the ab plane, with a harmonic mean of 31.0."]}, "run_times": {"this_property": ["r²SCAN single point with band energies, 5 runs (10 atoms, 196 k-points): from 9 s (bands at 93 k-points) to 38 s (bands at 320 k-points) on 16 vCPUs, summing to 2.0 min.", "BoltzTraP2, band interpolation and Boltzmann transport, 3 runs (10 atoms, 4 bands): from 3 s (690 irreducible k-points) to 4 s (252 irreducible k-points) on 4 vCPUs (AMD EPYC), summing to 11 s.", "Together these used 34 vCPU-minutes."]}}